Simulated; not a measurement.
{"fragment": "N", "formula": "N", "covered_by": "Cl*, 8 in the cell, or 7.8 a nm²", "face": "Ir(111)", "about": "Part of a network of reactions for the thermal atomic layer deposition of Ir on itself. The slab was cut from the crystal at rev-vdW-DF2's lattice (a = 3.859 Å), and is 11.1 Å thick, with its lowest 67% of atoms held. In rev-vdW-DF2's tests of this slab with Cl, CO and an adatom, a finer k-mesh than the energies' moved an energy of adsorption by up to 0.02 eV (1.0%), a wider cell (where the site was the same) by 0.05 eV (2.3%), and more held layers by 0.06 eV (2.9%), where the percentages are of those energies' mean size.", "method": "Plane-wave PAW DFT in our DFT code. rev-vdW-DF2 made the structures and vibrations, from starts that learned potentials proposed, and r²SCAN+rVV10, optB88-vdW and RPBE are single points on those structures. optB88-vdW is close kin to rev-vdW-DF2, so their agreement shows little. RPBE has no dispersion, so it binds large fragments too weakly, to the slab and to each other. A star marks what is adsorbed. Energies are electronic, with no zero-point energy unless they say so. PET-MAD ran with D3 dispersion. The slab is Ir96, with its lowest 64 atoms held, in a cell of 1.03 nm² by 27.5 Å, with a dipole correction. Its k-mesh is 2×2 shifted for structures and 3×3 shifted for energies, which are extrapolated from a Gaussian smearing of 0.2 eV. Each energy had a search for lower electronic states. rev-vdW-DF2's also tested for a magnet, and the other methods have spin only where it found one. In a bond or a structure the slab's atoms are marked (s) and the layer's (l), and z is from the slab's highest atom under the layer alone. Atoms count as bonded within 1.22 times the sum of their covalent radii plus 0.1 Å, and hollows of different stacking aren't told apart. Wavenumbers are with the slab held still, so by the reduced mass the stretch of a bond to one of its atoms is too low, by up to about half where that atom is much the lighter. The layer is held still too, so the stretch of a heavy atom's bond to one of its light atoms can be several times too low. The layer's copies are spectators, and whatever the equation names is added to them. Every structure has that same count, which stay whole on the slab but are arranged anew, and its energy is taken against the layer alone, as its own search arranged it, which needn't be the lowest way. What is added can squeeze the spectators into the rest of a small cell, which can cost more than on a wide face at this coverage. Only a metal atom that is added, bare or in a complex, may bond to spectators, and not if one of its ligands is their like. Any other bond to one counts as another species, and so as another step. Whether such a layer would form, or last at a process's temperature, isn't tested here.", "the_layer_alone_in_rev-vdW-DF2": {"copies_by_their_bonds": {"Cl to 1 Ir": 4, "Cl to 3 Ir": 4}}, "known_errors": ["Against 9 binding energies of H, O and small molecules on Ru, Rh and Ir, derived from measurements, the mean absolute error was 0.33 eV (29% of the mean size) in rev-vdW-DF2, 0.49 (43%) in r²SCAN+rVV10, 0.33 (29%) in optB88-vdW and 0.29 (25%) in RPBE. In rev-vdW-DF2, all of them were too strong. RPBE's error is mostly that of NH₃ and two alkanes, which it binds too weakly or not at all. In rev-vdW-DF2, 7 differences between them of over 0.2 eV (0.61 on average) were 25% off, and 100% had the right sign. So rev-vdW-DF2 missed our pass mark (0.2 eV and 25%, with differences under 50% off and 85% right in sign). Trends between faces are barely tested. No measured case had a halogen, a precursor or a large ligand, or was on Mo or a compound.", "That check is of clean faces. Among spectators only two values were checked, water's binding among O on Ru and CO's barrier to burning among O on Rh (with 0.44 of a layer, against the measured 0.5), and the mean absolute error was 0.18 eV (20% of the mean size) in rev-vdW-DF2, 0.33 (37%) in r²SCAN+rVV10, 0.18 (21%) in optB88-vdW and 0.27 (30%) in RPBE. These are too few for a pass.", "A lower arrangement may exist. A fragment that is no step's reactant has seldom had such a start.", "Of 161 random states and tops on covered faces, a search twice as long from another seed found one lower by over 0.1 eV for 29 (18%), by 1.12 eV at most, and only a higher one for 25. It found one for 1 of the 2 that had none.", "In 14 random cases with no spin in the narrower cells, VASP's r²SCAN+rVV10 gave the saddles' heights over their two ends within 0.008 eV of this program's on average (1.0% of their mean size), and 0.04 eV at worst."], "search": "The learned potential PET-MAD relaxed 72 starts, and then 32 changes to the lowest. Some were set aside, as a spectator rose out of contact with the slab (1 start); it bonded to a spectator (1 start). Another learned potential relaxed the lowest again. DFT relaxed 2 of the proposed structures.", "reaction": "NH3(g) → N* + 1.5 H2(g)", "its_energy_eV": {"covered": {"rev-vdW-DF2": 1.51, "r²SCAN+rVV10": 1.63, "optB88-vdW": 1.57, "RPBE": 2.13, "range": "0.62 eV, 36% of their mean size (0.12 eV without RPBE)", "signs": "agree"}, "clean": {"rev-vdW-DF2": 0.49, "r²SCAN+rVV10": 0.52, "optB88-vdW": 0.51, "RPBE": 0.91}}, "rise_from_the_clean_face_eV": {"rev-vdW-DF2": 1.01, "r²SCAN+rVV10": 1.1, "optB88-vdW": 1.06, "RPBE": 1.22, "range": "0.21 eV, 19% of their mean size (0.09 eV without RPBE)", "signs": "agree"}, "in_rev-vdW-DF2": {"bonded": "N to 3 Ir", "bonded_on_the_clean_face": "N to 3 Ir", "bonds_to_the_slab_Å": {"N1–Ir(s)": [1.96, 1.96, 1.96]}, "bader_charge_e": -0.68, "work_function_eV": {"the_layer_alone": 6.01, "with_it": 6.04}, "wavenumbers_cm-1": "477 480 572", "to_the_nearest_spectators_Å": ["N1–Cl(l) 3.30", "N1–Cl(l) 3.32", "N1–Cl(l) 3.32"], "structure_Å": "N1 0.00 0.00 1.12; Ir(s) 1.38 -0.80 -0.02; Ir(s) -0.01 1.60 -0.01; Ir(s) -1.39 -0.79 -0.01; Cl(l) 2.79 -1.61 1.85; Cl(l) -0.01 3.24 1.84; Cl(l) -2.81 -1.61 1.84"}, "run_times": ["a search for a fragment's layers with the learned potential PET-MAD (112 atoms): 2,053 s on 16 vCPUs (AMD EPYC).", "anneals by molecular dynamics, and relaxations with a learned potential, and not DFT (104 atoms): 101 s on one shared H100.", "relaxations with a learned potential, and not DFT, 2 runs (104 to 105 atoms): 1 s each on one shared H100.", "rev-vdW-DF2 relaxation of a slab in our DFT code, 7 runs (104 to 105 atoms): 65 to 206 s each on 16 vCPUs (AMD EPYC, Intel Xeon).", "rev-vdW-DF2 single point on a slab in our DFT code, with a search for lower electronic states, 3 runs (104 to 105 atoms): 75 to 564 s each on 16 vCPUs (AMD EPYC, Intel Xeon).", "a search for a fragment's poses with the learned potential PET-MAD (97 atoms): 43 s on 16 vCPUs (AMD EPYC).", "a search for a fragment's poses among spectators with the learned potential PET-MAD (105 atoms): 443 s on 16 vCPUs (Intel Xeon).", "r²SCAN+rVV10 single point on a slab in our DFT code, with a search for lower electronic states, 2 runs (104 to 105 atoms): 242 to 295 s each on 16 vCPUs (AMD EPYC).", "optB88-vdW single point on a slab in our DFT code, with a search for lower electronic states, 2 runs (104 to 105 atoms): 56 to 85 s each on 16 vCPUs (AMD EPYC).", "RPBE single point on a slab in our DFT code, with a search for lower electronic states, 2 runs (104 to 105 atoms): 60 s each on 16 vCPUs (AMD EPYC).", "rev-vdW-DF2 force constants of an adsorbate by finite differences in our DFT code (105 atoms): 166 s on 16 vCPUs (AMD EPYC)."]}